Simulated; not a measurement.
{"formula": "CaPtP", "space_group": "Pmc2_1", "property": "surface energy and work function", "of": {"face": "(0 1 0)", "termination": "P, with Ca at 0.46 Å beneath it as cut"}, "method": {"name": "r²SCAN on a slab", "program": "dft", "known_error": "In our r²SCAN tests, work functions were 0.2 eV too low on average and up to 0.7 (37 faces of 16 crystals), and five elements' mean surface energies within 21% of measurement; compounds' are untested."}, "notes": ["The surface stress is rough: in our test on one face of a metal, it went from 0.8 to 1.9 N/m with the mesh and the thickness.", "The cut breaks 14.1 Ca–P (3.02 Å) and 7.0 Pt–P (2.29 Å) bonds per nm², for the two new faces together.", "The slab is bare and stoichiometric. A learned potential (PET-OMat) chose its cut and starting positions, from which r²SCAN relaxed it. A reconstruction may have been missed, and no other thickness was tried.", "The values leave out spin–orbit coupling."], "caution": "The crystal's structure or ground state is in some doubt; see the notes after the results.", "structure": {"cell": {"a": 4.354, "b": 8.324, "c": 6.532}, "sites": [["Ca", "2a", 0, 0.087, 0], ["Ca", "2a", 0, 0.373, 0.4349], ["Pt", "2b", 0.5, 0.1576, 0.6855], ["Pt", "2b", 0.5, 0.332, 0.0663], ["P", "2b", 0.5, 0.1165, 0.3168], ["P", "2b", 0.5, 0.4283, 0.7393]], "relaxed_in": "r²SCAN", "starting_structure": "a calculated one from the Materials Project", "slab": {"atoms": 24, "thickness_A": 16.6, "surface_cell": {"a": 4.35, "b": 6.53, "gamma": 90.0}}}, "values": {"surface_energy_J_per_m2": 1.38, "work_function_eV": 4.08, "tensile_surface_stress_averaged_over_directions_N_per_m": 1.5, "outer_atoms_move_out_from_slab_middle_A": {"P": 0.01}}, "ground_state": {"method": "r²SCAN", "program": "dft", "energy_above_hull_meV_per_atom": 0, "magnetic_order": "none"}, "notes_on_the_results": {"notes": ["The remaining notes are on the crystal's structure and ground state.", "The ground state's bands, in r²SCAN, touch or overlap only slightly, and that functional can close a real gap."]}, "run_times": {"this_property": ["The learned potential PET-OMat, first guess at the structure, which DFT may not use (12 atoms): 10 s on 4 vCPUs (AMD EPYC).", "The learned potential PET-OMat, screening and relaxations of candidate slabs, 3 runs (at most 112 atoms): from 50 s (1 face) to 7.1 min (13 faces) on 16 vCPUs, summing to 9.1 min.", "r²SCAN relaxation in a fixed cell, 4 runs (cell with vacuum): from 34 s (24 atoms, 54 k-points, 4 steps) to 1.8 min (48 atoms, 20 k-points, 7 steps) on 16 vCPUs (AMD EPYC), summing to 4.5 min.", "r²SCAN single point, 8 runs: from 22 s (12 atoms, 910 k-points) to 87 s (48 atoms, 49 k-points, cell with vacuum) on 16 vCPUs (AMD EPYC), summing to 6.8 min.", "Together these used 5.4 vCPU-hours.", "These runs were for 4 cuts of its faces together."]}}